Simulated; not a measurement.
{"formula": "VFePd2", "space_group": "P4/mmm", "property": "electric field gradients and quadrupole couplings", "method": {"name": "r²SCAN", "program": "our DFT code", "known_error": "In our tests on 74 crystals, none a known magnet or with a U, 83 quadrupole couplings lay typically 10% from the measured ones, but small ones can be far off, and in four salts with nearly degenerate d orbitals Fe's Mössbauer splittings were mostly 1.6 to 3 times too large."}, "notes": ["The gradients are for atoms at rest. Vzz is the tensor's principal value of largest size. A coupling is the size of eQVzz/h, for the isotope's tabulated quadrupole moment Q (Stone, IAEA, INDC(NDS)-0833, 2021).", "The gradient at Pd is what is left of large parts that cancel. In our repeats of gradients over 0.3 × 10²¹ V/m² that passed our other checks, our DFT code's and VASP's sizes differed by over a quarter at 3 of 36 sites of Pd and 12 of 55 of Pt.", "The gradients are those of the magnetic state, whose order, uneven filling of the orbitals or slight distortion can give a site a gradient or an asymmetry that the structure's symmetry forbids. Where it makes a site's atoms differ, the largest is given. An NQR line leaves out the hyperfine field of that order, which would split it.", "The remaining notes are on the crystal's structure and ground state.", "r²SCAN puts the magnetic metals Cr, Fe and Co too low in energy beside many of their compounds, so one that has been made can seem unstable, most of all where that element is among its competing phases.", "r²SCAN can give a metal moments that are too large, or that the real one lacks, and can choose the wrong order."], "caution": "Some of these results are doubtful; see the notes after them.", "values": {"sites": {"V": {"Vzz_1e21_V_per_m2": -1.47, "asymmetry": 0.0, "Vzz_axis": "along c", "isotope": "51V", "quadrupole_coupling_size_MHz": 1.84, "highest_NQR_line_MHz": 0.395}, "Fe": {"Vzz_1e21_V_per_m2": 1.57, "asymmetry": 0.0}, "Pd": {"Vzz_1e21_V_per_m2": 4.44, "asymmetry": 0.94, "isotope": "105Pd", "quadrupole_coupling_size_MHz": 70.8, "highest_NQR_line_MHz": 18.9}}}, "structure": {"cell": {"a": 3.833, "c": 3.818}, "sites": [["V", "1a", 0, 0, 0], ["Fe", "1c", 0.5, 0.5, 0], ["Pd", "2e", 0, 0.5, 0.5]], "relaxed_in": "r²SCAN", "starting_structure": "a calculated one from the Alexandria database"}, "ground_state": {"method": "r²SCAN", "program": "our DFT code", "energy_above_hull_meV_per_atom": 5, "magnetic_order": "ferrimagnetic"}, "notes_on_the_results": {"notes": ["By Löwdin's projections, V's d orbitals hold 3.81 electrons, and dxy + dx²−y² − (dxz + dyz)/2 − dz² is −0.06, with z along the axis of Vzz. These counts move charge from anions to cations, so they compare only between sites with like neighbours, and to about 0.03 electron. A positive imbalance makes Vzz more positive, but uneven p orbitals, which aren't counted, often outweigh it.", "At Fe and Pd, a coarser mesh of k-points may change the gradient by up to a quarter, or by 0.04 × 10²¹ V/m² where it is small.", "Where the asymmetry is near 1, Vzz's sign and axis say little."]}, "run_times": {"this_property": ["Our DFT code, r²SCAN single point with electric field gradients, 2 runs (4 atoms, spin-polarised): 52 s (6,750 k-points) and 2.0 min (17,640 k-points) on 16 vCPUs (Intel Xeon).", "Our DFT code, r²SCAN single point (4 atoms, 3,456 k-points, spin-polarised): 97 s on 4 vCPUs (Intel Xeon).", "Together these used 52 vCPU-minutes."]}}